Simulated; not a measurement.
{"formula": "Rb2OsO3", "space_group": "P6_3/m", "property": "band gap", "method": {"name": "HSE06, without phonons or spin–orbit coupling", "program": "dft", "known_error": "In our one test on a magnet of a 4d or 5d metal HSE06's gap was about 2 eV wider than the measured one, and in 44 magnetic insulators of 3d metals it missed by 0.7 eV on average."}, "notes": ["Excitations within a partly filled d shell can absorb light far below this gap.", "Spin–orbit coupling, which is left out, may change this gap.", "An atomic sphere holds only a third to three quarters of a 4d or 5d ion's spin.", "The remaining notes are on the crystal's structure and ground state.", "The magnetic orders were compared without spin–orbit coupling, which is strong on Os, and can change which is lowest.", "r²SCAN+rVV10 can choose the wrong magnetic order, or give one to a crystal that really has none."], "structure": {"cell": {"a": 6.592, "c": 7.493}, "sites": [["Rb", "2b", 0, 0, 0], ["Rb", "2c", "1/3", "2/3", 0.25], ["Os", "2d", "2/3", "1/3", 0.25], ["O", "6h", 0.365, 0.1144, 0.25]], "relaxed_in": "r²SCAN+rVV10", "starting_structure": "a calculated one, made by putting other elements into a structure from the Materials Project or the Crystallography Open Database and relaxing it with the learned potential PET-OMat"}, "values": {"band_gap_eV": 3.23, "gap_type": "direct", "valence_top_at": "L", "conduction_bottom_at": "L", "least_direct_gap_eV": 3.23, "band_gap_with_spin_orbit_eV": null, "sizes_of_the_largest_moments_within_atomic_spheres_μB": {"Os": 0.73, "O": 0.18}}, "ground_state": {"method": "r²SCAN+rVV10", "program": "dft", "energy_above_hull_meV_per_atom": 64, "band_gap_eV": 1.92, "band_gap_with_spin_orbit_eV": 1.62, "magnetic_order": "antiferromagnetic"}, "notes_on_the_results": {"notes": ["The conduction bands are as low at A, to within 0.01 eV.", "HSE06 with spin–orbit coupling isn't set up here for magnets. The change that the coupling makes in r²SCAN+rVV10 would leave a gap of 2.93 eV, but what it does to this partly filled shell there needn't hold in HSE06."]}, "run_times": {"this_property": ["HSE06 single point with band energies (12 atoms, 48 k-points, bands at 4 k-points, spin-polarised): 32 s on 16 vCPUs (AMD EPYC)."]}}